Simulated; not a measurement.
{"formula": "V12Co", "space_group": "R-3m", "property": "plasma frequency and Fermi velocity", "method": {"name": "r²SCAN", "program": "The DFT code and BoltzTraP2 26.3.1", "known_error": "In our tests on 28 metals, its plasma frequencies missed the measured ones by 13% in the median and were mostly too high, most of all in the magnets Fe and FeSn, at 1.7 and 2.6 times the measured."}, "notes": ["BoltzTraP2 interpolated the bands from 1008 irreducible k-points. The sums over the Fermi surface are at 300 K, without spin–orbit coupling. The plasma frequency is Drude's, unscreened. All electrons are taken to have one mean free path λ, which isn't calculated. Correlations that make electrons heavier are left out.", "These are the figures of the magnetic order that is given, and can change much with that order.", "The remaining notes are on the crystal's structure and ground state.", "r²SCAN puts the magnetic metals Cr, Fe and Co too low in energy beside many of their compounds, so one that has been made can seem unstable, most of all where that element is among its competing phases.", "r²SCAN can give a metal moments that are too large, or that the real one lacks, and can choose the wrong order."], "values": {"plasma_frequency_eV": 2.39, "rms_fermi_velocity_1e5_m_per_s": 1.94, "resistivity_times_mean_free_path_1e-16_ohm_m2": 18.8, "lowest_plasma_frequency_eV": 2.38, "highest_plasma_frequency_eV": 2.4, "resistivity_times_mean_free_path_along_best_axis_1e-16_ohm_m2": 17.4, "resistivity_times_mean_free_path_along_worst_axis_1e-16_ohm_m2": 19.6, "spin_polarisation_of_current_percent": -3}, "structure": {"cell": {"a": 4.809, "c": 26.233}, "sites": [["V", "6c", 0, 0, 0.1673], ["V", "6c", 0, 0, 0.3505], ["V", "6c", 0, 0, 0.4564], ["V", "18h", 0.165, 0.835, 0.7417], ["Co", "3a", 0, 0, 0]], "relaxed_in": "r²SCAN", "starting_structure": "a calculated one from the Open Quantum Materials Database"}, "ground_state": {"method": "r²SCAN", "program": "dft", "energy_above_hull_meV_per_atom": 101, "magnetic_order": "ferrimagnetic"}, "notes_on_the_results": {"notes": ["The plasma frequency is 2.40 eV in the ab plane and 2.38 along c, with a root mean square of 2.39.", "The resistivity times λ is 19.6 × 10⁻¹⁶ Ω m² in the ab plane and 17.4 along c, with a harmonic mean of 18.8.", "The mean plasma frequency is 1.66 eV for the majority spin and 1.72 eV for the minority spin, which add in squares. In these sums the two spins have 0.54 and 0.24 states per eV and atom, with root-mean-square velocities of 1.62 and 2.51 × 10⁵ m/s. With one relaxation time, the current's spin polarisation is 3%, in favour of the minority spin."]}, "run_times": {"this_property": ["r²SCAN single point with band energies, 8 runs (13 atoms, 500 k-points, spin-polarised): from 11 s (bands at 58 k-points) to 88 s (bands at 320 k-points) on 16 vCPUs, summing to 5.3 min.", "BoltzTraP2, band interpolation and Boltzmann transport, 4 runs (13 atoms, 20 bands): from 4 s (58 irreducible k-points) to 10 s (1,008 irreducible k-points) on 4 vCPUs (AMD EPYC), summing to 24 s.", "Together these used 86 vCPU-minutes."]}}